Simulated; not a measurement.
{"material": "amorphous AlLuO₃ on Si", "family": "amorphous insulators on silicon, germanium and other cubic channels", "design": {"channel": "Si", "host": "Al", "guest": "Lu", "share": 0.5, "nitrogen": 0}, "what": "one periodic stack of amorphous AlLuO₃ and Si(001), with two interfaces", "formula": "Al24Lu24O88Si88", "method": "A stack is periodic, with two abrupt interfaces on Si(001), and has no native oxide, interlayer, hydrogen or fixed charge. The insulator has just enough extra anions to take the electrons of the faces' cut bonds. The insulator was melted and quenched between the faces by the learned potential PET-MAD, with every mass set to 25 u, under restraints that keep the channel whole, its back bonds free of anions, the anions apart and the film unpolarised. Then r²SCAN relaxed it for up to about eight steps at one k-point, with the channel's inner planes held, and lined up the two sides by the potentials at their atoms. The insulator's edges are medians over 6 cells of the glass alone, which PET-MAD quenched and r²SCAN relaxed. They are from PBE0 with 1/ε∞ of exact exchange, in one snapshot of PET-MAD's zero-point and 300 K vibrations. The channel's edges are HSE06's at r²SCAN's lattice, with the valence edge raised as spin–orbit coupling raises r²SCAN's. The code is our DFT code, but for the channel's lattice and spin–orbit shift and the glass's ε∞, which are VASP's.", "check_against_measurements": {"summary": "This method failed its check, against internal photoemission from one group on 12 channels and photoemission from seven groups on silicon. Between channels, a change in the insulator's conduction edge over the channel's valence edge was 0.68 eV off (root mean square), where 0.5 was allowed and predicting no change gives 0.70. A change of insulator was 0.69 eV off for electrons, against 0.64, and 0.87 for holes, against 0.92. Without silica, both were about twice as far off as predicting no change. Against internal photoemission, the conduction edges of insulators other than silica lay 0.5 eV too low on silicon, on average, and 0.5 eV too high on germanium. Barriers for holes were 0.7 eV too high on average, and Al₂O₃'s and HfO₂'s on silicon 0.9 to 2.3 eV too high. Nine of the alloy channels weren't compared, SiGe among them. The channel's gap, which the barrier for electrons subtracts, is unchecked, as are the density, the permittivity and the bonds.", "properties": {}}, "caveats": ["The potential feels no long-range field, and it sets where the ions near the interface end up, and so the interface's dipole. Melting eight pairs again in r²SCAN moved their mean barriers by up to 0.7 eV, and the standard errors leave that out.", "A stack has a gap if r²SCAN gives it over 0.3 eV at its one k-point. The others are averaged in, and the mean is unsound if they are the majority.", "By our own rule, a cell is partly crystallised if its cations' strongest Bragg peak is over half a perfect crystal's. Glassy ones have 0.15 to 0.4 of it, and some lie between.", "The hybrid's gaps of these glasses can miss those of real films by about 2 eV either way. Silica's is 9.9 eV against a measured 8.9 (Afanas'ev and Stesmans, 2000)."], "against_photoemission": "This very pair wasn't compared. In the check's Al₂O₃ on Si, the insulator's conduction edge over the channel's valence edge is 1.37 eV below the median of 4 series of measurements (whose values span 0.6 eV), and the barrier for holes is 1.87 eV above the median of 6 series of measurements (whose values span 1.0 eV). In the check's Al₂Hf₂O₇ on Si, the insulator's conduction edge over the channel's valence edge is 0.76 eV below one group's measured value, and the barrier for holes is 1.77 eV above one group's measured value. In the check's AlLaO₃ on Si, the insulator's conduction edge over the channel's valence edge is within 0.1 eV of one group's measured value, and the barrier for holes is 0.36 eV above what follows from that group's gap of the insulator. In the check's LaLuO₃ on Si, the insulator's conduction edge over the channel's valence edge is 0.12 eV below one group's measured value, and the barrier for holes is 0.21 eV above what follows from that group's gap of the insulator. In the check's Lu₂O₃ on Si, the insulator's conduction edge over the channel's valence edge is 0.32 eV below one group's measured value, and the barrier for holes is 0.57 eV above what follows from that group's gap of the insulator. This design may miss by another amount.", "this_stack": {"electron_barrier_ev": 2.343, "hole_barrier_ev": 2.937, "r2scan_gap_at_one_k_point_ev": 0.061}, "mean_of_all_stacks": {"electron_barrier_ev": 1.73, "hole_barrier_ev": 3.55, "percent_with_a_gap": 90.0}, "partly_crystallised": false, "strongest_bragg_peak_of_the_cations": 0.287, "mean_atom_of_the_channel_faces": {"bonds_to_insulator_anions": 1.875, "bonds_to_insulator_cations": 0.0, "bonds_along_the_face": 0.125, "share_with_under_four_bonds": 0.0}, "largest_force_left_ev_angstrom": 0.026, "quench_ps": 14.4, "structure_from_learned_potential": {"lattice_angstrom": [[10.88, 0.0, 0.0], [0.0, 10.88, 0.0], [0.0, 0.0, 30.711]], "sites_fractional": [["Si", 0.022, 0.0073, 0.4495], ["Si", 0.2276, 0.217, 0.4435], ["Si", 0.0106, 0.5139, 0.4343], ["Si", 0.2244, 0.709, 0.4472], ["Si", 0.513, 0.0188, 0.4461], ["Si", 0.7326, 0.2105, 0.4429], ["Si", 0.5285, 0.5008, 0.4426], ["Si", 0.7313, 0.7127, 0.4531], ["Si", 0.1279, 0.3666, 0.3978], ["Si", 0.3737, 0.1185, 0.3987], ["Si", 0.1273, 0.8646, 0.4034], ["Si", 0.3748, 0.6118, 0.4025], ["Si", 0.6351, 0.3639, 0.3981], ["Si", 0.8776, 0.106, 0.4006], ["Si", 0.6271, 0.8683, 0.4065], ["Si", 0.8683, 0.6314, 0.3978], ["Si", 0.9947, 0.2447, 0.3554], ["Si", 0.2477, 0.9929, 0.3556], ["Si", 0.9984, 0.7536, 0.3551], ["Si", 0.251, 0.4955, 0.3545], ["Si", 0.4974, 0.2483, 0.3547], ["Si", 0.7461, 0.9897, 0.3563], ["Si", 0.498, 0.7488, 0.3584], ["Si", 0.7513, 0.4982, 0.354], ["Si", 0.125, 0.125, 0.31], ["Si", 0.375, 0.375, 0.31], ["Si", 0.125, 0.625, 0.31], ["Si", 0.375, 0.875, 0.31], ["Si", 0.625, 0.125, 0.31], ["Si", 0.875, 0.375, 0.31], ["Si", 0.625, 0.625, 0.31], ["Si", 0.875, 0.875, 0.31], ["Si", 0.0, 0.0, 0.2657], ["Si", 0.25, 0.25, 0.2657], ["Si", 0.0, 0.5, 0.2657], ["Si", 0.25, 0.75, 0.2657], ["Si", 0.5, 0.0, 0.2657], ["Si", 0.75, 0.25, 0.2657], ["Si", 0.5, 0.5, 0.2657], ["Si", 0.75, 0.75, 0.2657], ["Si", 0.125, 0.375, 0.2214], ["Si", 0.375, 0.125, 0.2214], ["Si", 0.125, 0.875, 0.2214], ["Si", 0.375, 0.625, 0.2214], ["Si", 0.625, 0.375, 0.2214], ["Si", 0.875, 0.125, 0.2214], ["Si", 0.625, 0.875, 0.2214], ["Si", 0.875, 0.625, 0.2214], ["Si", 0.0, 0.25, 0.1771], ["Si", 0.25, 0.0, 0.1771], ["Si", 0.0, 0.75, 0.1771], ["Si", 0.25, 0.5, 0.1771], ["Si", 0.5, 0.25, 0.1771], ["Si", 0.75, 0.0, 0.1771], ["Si", 0.5, 0.75, 0.1771], ["Si", 0.75, 0.5, 0.1771], ["Si", 0.125, 0.125, 0.1328], ["Si", 0.375, 0.375, 0.1328], ["Si", 0.125, 0.625, 0.1328], ["Si", 0.375, 0.875, 0.1328], ["Si", 0.625, 0.125, 0.1328], ["Si", 0.875, 0.375, 0.1328], ["Si", 0.625, 0.625, 0.1328], ["Si", 0.875, 0.875, 0.1328], ["Si", 0.0018, 0.0039, 0.0893], ["Si", 0.249, 0.2481, 0.0914], ["Si", 0.9995, 0.5032, 0.0899], ["Si", 0.2449, 0.7567, 0.0868], ["Si", 0.5006, 0.007, 0.0879], ["Si", 0.7419, 0.2537, 0.0873], ["Si", 0.4964, 0.507, 0.0879], ["Si", 0.7471, 0.7521, 0.0887], ["Si", 0.125, 0.3714, 0.0496], ["Si", 0.3803, 0.1453, 0.0449], ["Si", 0.1305, 0.8962, 0.0412], ["Si", 0.3695, 0.6296, 0.0427], ["Si", 0.6175, 0.3853, 0.0415], ["Si", 0.879, 0.1312, 0.0469], ["Si", 0.6278, 0.8823, 0.0442], ["Si", 0.8795, 0.6322, 0.046], ["Si", 0.9825, 0.2756, 0.0022], ["Si", 0.2838, 0.0113, 0.9963], ["Si", 0.9894, 0.7762, 0.0023], ["Si", 0.2651, 0.4685, 0.0047], ["Si", 0.4435, 0.3161, 0.9999], ["Si", 0.7837, 0.9855, 0.0028], ["Si", 0.4748, 0.7836, 0.002], ["Si", 0.774, 0.4879, 0.0023], ["Lu", 0.0085, 0.598, 0.6307], ["Lu", 0.3304, 0.5454, 0.6778], ["Al", 0.0118, 0.9577, 0.8558], ["O", 0.134, 0.8597, 0.8702], ["Lu", 0.0334, 0.0277, 0.6539], ["O", 0.4144, 0.8459, 0.5702], ["O", 0.3125, 0.8585, 0.7208], ["O", 0.4939, 0.7046, 0.7709], ["O", 0.2558, 0.4654, 0.6214], ["O", 0.7319, 0.4721, 0.8637], ["O", 0.8797, 0.8747, 0.99], ["O", 0.7579, 0.198, 0.5765], ["O", 0.2767, 0.0257, 0.8219], ["Al", 0.2063, 0.7992, 0.6757], ["Al", 0.631, 0.7748, 0.7468], ["Al", 0.5464, 0.3307, 0.6862], ["Lu", 0.5989, 0.6158, 0.8265], ["O", 0.113, 0.6081, 0.4607], ["O", 0.2242, 0.9673, 0.5445], ["O", 0.1264, 0.4988, 0.807], ["Lu", 0.2772, 0.4263, 0.8491], ["O", 0.2737, 0.5938, 0.745], ["Lu", 0.8791, 0.9669, 0.7379], ["O", 0.0161, 0.1199, 0.7211], ["Lu", 0.6563, 0.9551, 0.8236], ["O", 0.4911, 0.0285, 0.6427], ["O", 0.3174, 0.2854, 0.7969], ["O", 0.666, 0.4572, 0.5692], ["Al", 0.73, 0.4013, 0.7646], ["O", 0.8343, 0.7741, 0.7274], ["O", 0.0017, 0.984, 0.7982], ["O", 0.3647, 0.7301, 0.6501], ["O", 0.8724, 0.3292, 0.7781], ["O", 0.6105, 0.1298, 0.4636], ["Al", 0.2726, 0.569, 0.5764], ["Lu", 0.3178, 0.9995, 0.6056], ["Lu", 0.8219, 0.3717, 0.614], ["O", 0.1156, 0.1244, 0.4587], ["O", 0.4462, 0.9649, 0.4884], ["O", 0.5957, 0.3024, 0.6322], ["O", 0.2515, 0.7897, 0.8012], ["O", 0.9736, 0.9726, 0.4983], ["Al", 0.0845, 0.5868, 0.9287], ["O", 0.1731, 0.4965, 0.965], ["O", 0.8481, 0.9685, 0.8662], ["O", 0.5196, 0.5031, 0.6534], ["O", 0.7631, 0.0838, 0.7814], ["O", 0.6657, 0.4206, 0.713], ["Lu", 0.9665, 0.3099, 0.7106], ["O", 0.5131, 0.0796, 0.793], ["O", 0.0403, 0.1035, 0.8752], ["O", 0.2467, 0.4652, 0.5335], ["O", 0.7316, 0.1786, 0.873], ["Al", 0.2885, 0.8834, 0.8478], ["Lu", 0.6357, 0.292, 0.5322], ["O", 0.79, 0.2491, 0.4903], ["O", 0.2751, 0.7584, 0.4933], ["O", 0.2281, 0.2886, 0.8981], ["O", 0.0296, 0.2969, 0.5558], ["O", 0.1591, 0.3672, 0.7266], ["O", 0.5237, 0.7501, 0.9551], ["O", 0.2853, 0.0761, 0.9489], ["O", 0.6624, 0.6947, 0.8866], ["O", 0.1469, 0.6486, 0.6766], ["Lu", 0.0602, 0.8657, 0.5623], ["O", 0.727, 0.542, 0.9573], ["O", 0.2917, 0.2568, 0.4883], ["O", 0.6334, 0.7403, 0.6077], ["O", 0.7966, 0.5585, 0.6492], ["Lu", 0.7697, 0.7918, 0.6565], ["Lu", 0.1161, 0.6878, 0.8355], ["Lu", 0.1514, 0.307, 0.6092], ["Lu", 0.762, 0.6476, 0.564], ["O", 0.4377, 0.19, 0.8692], ["O", 0.4353, 0.5854, 0.5795], ["Al", 0.6276, 0.1625, 0.7652], ["O", 0.1885, 0.5805, 0.8851], ["Lu", 0.4561, 0.0094, 0.7088], ["O", 0.9826, 0.3255, 0.8655], ["O", 0.4239, 0.8212, 0.8682], ["O", 0.6183, 0.9493, 0.8929], ["O", 0.4631, 0.2754, 0.9491], ["Al", 0.7461, 0.042, 0.9042], ["O", 0.4506, 0.3252, 0.5625], ["O", 0.3024, 0.1217, 0.7323], ["O", 0.6193, 0.9295, 0.733], ["O", 0.9736, 0.0243, 0.5873], ["O", 0.4675, 0.4767, 0.8502], ["O", 0.6928, 0.7848, 0.8008], ["O", 0.9035, 0.7573, 0.6052], ["Al", 0.8768, 0.6499, 0.7596], ["O", 0.195, 0.1377, 0.6348], ["O", 0.9422, 0.6763, 0.8107], ["Al", 0.2931, 0.2821, 0.7393], ["Lu", 0.8924, 0.1727, 0.83], ["O", 0.6275, 0.3063, 0.7933], ["Al", 0.1304, 0.5146, 0.7491], ["O", 0.6231, 0.6075, 0.4598], ["Al", 0.6584, 0.551, 0.6777], ["O", 0.371, 0.8904, 0.9965], ["Al", 0.5207, 0.4397, 0.5984], ["O", 0.827, 0.2421, 0.6677], ["Al", 0.5504, 0.8055, 0.9033], ["Al", 0.3505, 0.1965, 0.9175], ["O", 0.0096, 0.3922, 0.6454], ["Al", 0.0733, 0.2391, 0.9018], ["O", 0.0536, 0.7156, 0.9612], ["Al", 0.38, 0.146, 0.8172], ["O", 0.1319, 0.6513, 0.5739], ["O", 0.8778, 0.3814, 0.9946], ["O", 0.4948, 0.4207, 0.4864], ["O", 0.0769, 0.8905, 0.7059], ["O", 0.7513, 0.5531, 0.7806], ["Lu", 0.0467, 0.4821, 0.5276], ["O", 0.9096, 0.5186, 0.5729], ["O", 0.035, 0.2289, 0.957], ["Lu", 0.5929, 0.3235, 0.8638], ["O", 0.7832, 0.7322, 0.5018], ["Lu", 0.1673, 0.9947, 0.7565], ["Lu", 0.6875, 0.1214, 0.643], ["Lu", 0.9212, 0.4782, 0.8315], ["Al", 0.7711, 0.5824, 0.905], ["Al", 0.344, 0.8819, 0.5201], ["O", 0.5868, 0.1805, 0.7103], ["O", 0.6303, 0.6937, 0.698], ["O", 0.9397, 0.4505, 0.4742], ["Al", 0.471, 0.7324, 0.605], ["O", 0.1674, 0.8869, 0.628], ["O", 0.7499, 0.0594, 0.9596], ["O", 0.9732, 0.5362, 0.7356], ["O", 0.9369, 0.5774, 0.8994], ["Lu", 0.9222, 0.1443, 0.5368], ["Al", 0.3422, 0.7339, 0.7587], ["O", 0.3998, 0.36, 0.7068], ["O", 0.822, 0.9795, 0.6685], ["Al", 0.3651, 0.3711, 0.5161]]}, "structure_after_r2scan": {"lattice_angstrom": [[10.88, 0.0, 0.0], [0.0, 10.88, 0.0], [0.0, 0.0, 30.711]], "sites_fractional": [["Si", 0.0181, 0.0124, 0.4469], ["Si", 0.2292, 0.2186, 0.4413], ["Si", 0.0122, 0.5125, 0.4331], ["Si", 0.2255, 0.7088, 0.4453], ["Si", 0.51, 0.0163, 0.4436], ["Si", 0.7293, 0.2118, 0.4419], ["Si", 0.524, 0.5025, 0.4411], ["Si", 0.7307, 0.712, 0.453], ["Si", 0.129, 0.367, 0.3958], ["Si", 0.3734, 0.1187, 0.3963], ["Si", 0.1252, 0.8658, 0.4029], ["Si", 0.3739, 0.6131, 0.4002], ["Si", 0.6326, 0.3651, 0.3975], ["Si", 0.8755, 0.1106, 0.3989], ["Si", 0.6279, 0.8666, 0.405], ["Si", 0.8682, 0.6313, 0.3973], ["Si", 0.9947, 0.2455, 0.3548], ["Si", 0.2457, 0.9924, 0.3552], ["Si", 0.9982, 0.7532, 0.355], ["Si", 0.2508, 0.4961, 0.3536], ["Si", 0.4978, 0.2489, 0.3542], ["Si", 0.7457, 0.9906, 0.3558], ["Si", 0.4986, 0.7486, 0.3576], ["Si", 0.7504, 0.4983, 0.3542], ["Si", 0.125, 0.125, 0.31], ["Si", 0.375, 0.375, 0.31], ["Si", 0.125, 0.625, 0.31], ["Si", 0.375, 0.875, 0.31], ["Si", 0.625, 0.125, 0.31], ["Si", 0.875, 0.375, 0.31], ["Si", 0.625, 0.625, 0.31], ["Si", 0.875, 0.875, 0.31], ["Si", 0.0, 0.0, 0.2657], ["Si", 0.25, 0.25, 0.2657], ["Si", 0.0, 0.5, 0.2657], ["Si", 0.25, 0.75, 0.2657], ["Si", 0.5, 0.0, 0.2657], ["Si", 0.75, 0.25, 0.2657], ["Si", 0.5, 0.5, 0.2657], ["Si", 0.75, 0.75, 0.2657], ["Si", 0.125, 0.375, 0.2214], ["Si", 0.375, 0.125, 0.2214], ["Si", 0.125, 0.875, 0.2214], ["Si", 0.375, 0.625, 0.2214], ["Si", 0.625, 0.375, 0.2214], ["Si", 0.875, 0.125, 0.2214], ["Si", 0.625, 0.875, 0.2214], ["Si", 0.875, 0.625, 0.2214], ["Si", 0.0, 0.25, 0.1771], ["Si", 0.25, 0.0, 0.1771], ["Si", 0.0, 0.75, 0.1771], ["Si", 0.25, 0.5, 0.1771], ["Si", 0.5, 0.25, 0.1771], ["Si", 0.75, 0.0, 0.1771], ["Si", 0.5, 0.75, 0.1771], ["Si", 0.75, 0.5, 0.1771], ["Si", 0.125, 0.125, 0.1328], ["Si", 0.375, 0.375, 0.1328], ["Si", 0.125, 0.625, 0.1328], ["Si", 0.375, 0.875, 0.1328], ["Si", 0.625, 0.125, 0.1328], ["Si", 0.875, 0.375, 0.1328], ["Si", 0.625, 0.625, 0.1328], ["Si", 0.875, 0.875, 0.1328], ["Si", 0.0022, 0.0039, 0.0889], ["Si", 0.2488, 0.2474, 0.091], ["Si", 0.999, 0.5034, 0.0899], ["Si", 0.2447, 0.757, 0.0865], ["Si", 0.5009, 0.0066, 0.0873], ["Si", 0.7415, 0.2544, 0.0871], ["Si", 0.4965, 0.5067, 0.0876], ["Si", 0.7467, 0.7526, 0.0884], ["Si", 0.1228, 0.3705, 0.0495], ["Si", 0.3814, 0.145, 0.0438], ["Si", 0.1307, 0.8955, 0.0403], ["Si", 0.3674, 0.6282, 0.0421], ["Si", 0.6176, 0.3853, 0.0403], ["Si", 0.8782, 0.1312, 0.0467], ["Si", 0.6267, 0.881, 0.0429], ["Si", 0.88, 0.6328, 0.0458], ["Si", 0.9803, 0.2759, 0.0016], ["Si", 0.285, 0.0089, 0.9956], ["Si", 0.9876, 0.7767, 0.0014], ["Si", 0.2639, 0.4659, 0.0048], ["Si", 0.4426, 0.3171, 0.999], ["Si", 0.7844, 0.985, 0.0024], ["Si", 0.4736, 0.7801, 0.0008], ["Si", 0.776, 0.49, 0.0016], ["Lu", 0.9989, 0.6025, 0.6341], ["Lu", 0.3307, 0.5504, 0.6787], ["Al", 0.0099, 0.9595, 0.8564], ["O", 0.1304, 0.8615, 0.8714], ["Lu", 0.0288, 0.0349, 0.6536], ["O", 0.416, 0.8486, 0.5685], ["O", 0.3076, 0.8563, 0.7227], ["O", 0.4784, 0.6948, 0.7693], ["O", 0.2662, 0.4645, 0.622], ["O", 0.728, 0.4733, 0.8643], ["O", 0.8783, 0.8741, 0.9871], ["O", 0.7495, 0.1935, 0.5757], ["O", 0.2768, 0.0177, 0.8202], ["Al", 0.2052, 0.8049, 0.6752], ["Al", 0.6048, 0.7691, 0.7447], ["Al", 0.54, 0.3233, 0.6877], ["Lu", 0.5938, 0.6139, 0.8261], ["O", 0.1147, 0.6074, 0.4579], ["O", 0.2198, 0.961, 0.5413], ["O", 0.1181, 0.4973, 0.8085], ["Lu", 0.2739, 0.427, 0.849], ["O", 0.2601, 0.5915, 0.7439], ["Lu", 0.8829, 0.9645, 0.7383], ["O", 0.0121, 0.1224, 0.7207], ["Lu", 0.6565, 0.9495, 0.8269], ["O", 0.4816, 0.0347, 0.6399], ["O", 0.3161, 0.2783, 0.797], ["O", 0.6631, 0.4567, 0.5694], ["Al", 0.7219, 0.3961, 0.7652], ["O", 0.8614, 0.774, 0.7224], ["O", 0.0004, 0.9871, 0.7984], ["O", 0.3651, 0.7364, 0.65], ["O", 0.8649, 0.3236, 0.7772], ["O", 0.6087, 0.1263, 0.4581], ["Al", 0.2709, 0.5687, 0.5774], ["Lu", 0.3143, 0.0066, 0.6025], ["Lu", 0.8345, 0.3694, 0.6094], ["O", 0.1175, 0.1249, 0.4537], ["O", 0.4421, 0.9639, 0.4856], ["O", 0.5815, 0.3, 0.6328], ["O", 0.2402, 0.7785, 0.8041], ["O", 0.9635, 0.9809, 0.4944], ["Al", 0.0854, 0.5843, 0.9293], ["O", 0.1708, 0.491, 0.9648], ["O", 0.8452, 0.9651, 0.8661], ["O", 0.5196, 0.5104, 0.653], ["O", 0.7562, 0.0732, 0.7801], ["O", 0.6651, 0.4079, 0.7123], ["Lu", 0.9613, 0.3119, 0.7102], ["O", 0.5104, 0.0666, 0.7912], ["O", 0.037, 0.1054, 0.8744], ["O", 0.2383, 0.4567, 0.5363], ["O", 0.7271, 0.173, 0.8712], ["Al", 0.2851, 0.8771, 0.8481], ["Lu", 0.6314, 0.2944, 0.5335], ["O", 0.7823, 0.2484, 0.4896], ["O", 0.283, 0.7527, 0.4907], ["O", 0.2253, 0.2862, 0.8962], ["O", 0.0094, 0.3015, 0.5579], ["O", 0.1527, 0.3624, 0.7284], ["O", 0.5209, 0.739, 0.9541], ["O", 0.2829, 0.0757, 0.9482], ["O", 0.6647, 0.6998, 0.8838], ["O", 0.148, 0.6547, 0.6729], ["Lu", 0.0612, 0.8589, 0.5663], ["O", 0.7332, 0.5489, 0.9564], ["O", 0.2921, 0.2589, 0.4859], ["O", 0.6285, 0.7437, 0.6103], ["O", 0.7946, 0.5448, 0.6454], ["Lu", 0.7574, 0.8028, 0.6614], ["Lu", 0.0986, 0.6861, 0.8399], ["Lu", 0.1522, 0.3144, 0.6069], ["Lu", 0.7576, 0.6519, 0.5678], ["O", 0.4374, 0.1836, 0.869], ["O", 0.4331, 0.5887, 0.5778], ["Al", 0.6231, 0.1576, 0.7664], ["O", 0.1908, 0.5788, 0.886], ["Lu", 0.4507, 0.0071, 0.7057], ["O", 0.9761, 0.3241, 0.8648], ["O", 0.4273, 0.8195, 0.8658], ["O", 0.6169, 0.9477, 0.8958], ["O", 0.4597, 0.2803, 0.9471], ["Al", 0.7451, 0.0414, 0.9051], ["O", 0.4477, 0.3258, 0.5612], ["O", 0.2978, 0.1228, 0.7291], ["O", 0.6121, 0.9053, 0.7155], ["O", 0.9698, 0.0205, 0.5863], ["O", 0.4659, 0.4731, 0.8486], ["O", 0.6812, 0.7884, 0.7946], ["O", 0.8962, 0.7614, 0.6077], ["Al", 0.8685, 0.6469, 0.7566], ["O", 0.1887, 0.1429, 0.6298], ["O", 0.9343, 0.6729, 0.8074], ["Al", 0.2899, 0.2815, 0.7398], ["Lu", 0.8888, 0.1702, 0.8289], ["O", 0.6214, 0.3, 0.7944], ["Al", 0.122, 0.509, 0.7512], ["O", 0.6198, 0.6101, 0.4555], ["Al", 0.6633, 0.5381, 0.677], ["O", 0.3727, 0.8885, 0.9915], ["Al", 0.5163, 0.439, 0.5999], ["O", 0.8321, 0.2426, 0.6629], ["Al", 0.5482, 0.8034, 0.9039], ["Al", 0.3474, 0.1956, 0.9171], ["O", 0.0143, 0.3978, 0.6443], ["Al", 0.0693, 0.2401, 0.9014], ["O", 0.0497, 0.7138, 0.9601], ["Al", 0.3801, 0.1391, 0.8176], ["O", 0.1303, 0.651, 0.5733], ["O", 0.8779, 0.3827, 0.9913], ["O", 0.4858, 0.4266, 0.4848], ["O", 0.0816, 0.8993, 0.7033], ["O", 0.745, 0.5476, 0.7806], ["Lu", 0.0417, 0.4852, 0.5278], ["O", 0.9087, 0.5291, 0.5713], ["O", 0.0329, 0.228, 0.9563], ["Lu", 0.5896, 0.3225, 0.8668], ["O", 0.7785, 0.7286, 0.502], ["Lu", 0.166, 0.9991, 0.7561], ["Lu", 0.6855, 0.1241, 0.6426], ["Lu", 0.9132, 0.475, 0.8299], ["Al", 0.7732, 0.5875, 0.904], ["Al", 0.3435, 0.8786, 0.5188], ["O", 0.5836, 0.1737, 0.7107], ["O", 0.6548, 0.6714, 0.7045], ["O", 0.9423, 0.4467, 0.4723], ["Al", 0.468, 0.7353, 0.6048], ["O", 0.1687, 0.8917, 0.6264], ["O", 0.7526, 0.0648, 0.9599], ["O", 0.967, 0.5292, 0.7337], ["O", 0.9407, 0.5828, 0.8956], ["Lu", 0.9136, 0.1394, 0.5377], ["Al", 0.3261, 0.7298, 0.7603], ["O", 0.3959, 0.3626, 0.7076], ["O", 0.8228, 0.9877, 0.6687], ["Al", 0.3611, 0.3722, 0.5161]]}, "definitions": "The barrier for holes is the channel's valence edge less the insulator's, and that for electrons is the insulator's conduction edge less the channel's. By our own rule, the glass's valence edge passes over one filled level for every 20 anions, which in oxides usually puts it 0.2 to 0.7 eV under the highest, and with nitrogen can put it further. Its conduction edge passes over up to as many empty levels that are spread over fewer than ten atoms.", "run_times": ["r²SCAN and HSE06 on the channel's crystal in our DFT code (8 atoms): 26 s on 16 vCPUs (Intel Xeon).", "melt, quench and vibrations of the glass with PET-MAD, 6 runs (110 atoms): 2,992 to 3,443 s each on 4 vCPUs (AMD EPYC).", "r²SCAN relaxation of the glass in our DFT code, 6 runs (110 atoms): 153 to 963 s each on 16 vCPUs (AMD EPYC, Intel Xeon).", "levels of the glass in our DFT code, once with HSE06 and twice with dielectric-dependent PBE0, 6 runs (110 atoms): 305 to 1,086 s each on 16 vCPUs (AMD EPYC, Intel Xeon).", "melt and quench of the insulator on the channel with PET-MAD, 10 runs (224 atoms): 840 to 2,180 s each on 16 vCPUs (AMD EPYC, Intel Xeon).", "r²SCAN relaxation of the stack in our DFT code, 10 runs (224 atoms): 108 to 184 s each on 16 vCPUs (AMD EPYC, Intel Xeon)."]}